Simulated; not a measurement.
{"formula": "BaZrO3", "space_group": "I4/mcm", "property": "core-level binding energy in X-ray photoemission", "of": {"line": "Zr 3d5/2"}, "method": {"name": "HSE06 without the valence electrons' spin–orbit coupling, with a core electron taken out of one atom in a supercell of 40 atoms, and the valence electrons relaxed (ΔSCF)", "program": "dft", "known_error": "In our tests without moments, this calculation in HSE06 put 15 measured lines of elements past Ti too low by 0.4 to 2.8 eV, so only differences between one element's crystals should be set against measurements."}, "notes": ["The hole leaves the supercell charged. The DFT code adds 0.54 eV for its periodic images, with the electrons' permittivity of 4.5 that it gives in r²SCAN.", "Counted from the valence band's top, an energy tells as much of that top as of the atom's charge, and a spectrum that is counted from the Fermi level would lie higher.", "The energies are the calculation's own, with no measured line to set their scale. In the supercell, the DFT code's search for a lower state of the electrons was off. Satellites, vibrations and surfaces are left out.", "The remaining notes are on the crystal's structure and ground state.", "The gap in r²SCAN is typically 20 to 30% too narrow, by our tests."], "structure": {"cell": {"a": 5.945, "c": 8.412}, "sites": [["Ba", "4b", 0, 0.5, 0.25], ["Zr", "4c", 0, 0, 0], ["O", "4a", 0, 0, 0.25], ["O", "8h", 0.2428, 0.7428, 0]], "relaxed_in": "r²SCAN", "starting_structure": "a calculated one from the Materials Project"}, "values": {"binding_energy_from_the_valence_band_top_eV": 177.63, "counted_from": "the valence band's top"}, "ground_state": {"method": "r²SCAN", "program": "dft", "energy_above_hull_meV_per_atom": 0, "magnetic_order": "none"}, "notes_on_the_results": {"notes": ["The same calculation in plain r²SCAN gives 179.47 eV. Part of that difference is the core's own, and alike in all of the element's crystals."]}, "run_times": {"this_property": ["HSE06 single point (10 atoms, 32 k-points): 26 s on 16 vCPUs (Intel Xeon).", "r²SCAN DFPT permittivity and Born charges with their ground state (10 atoms, 75 k-points, 144-point k-mesh for the field's response in a reduced basis): 3.9 min on 4 vCPUs (Intel Xeon).", "pydefect, image-charge correction: 2 s on 4 vCPUs (AMD EPYC).", "HSE06 ΔSCF core-level binding energy from a ground state and a spin-polarised core-hole run (40 atoms, 8 k-points): 2.9 min on 16 vCPUs (AMD EPYC).", "r²SCAN single point (10 atoms, 32 k-points): 2 s on 4 vCPUs (Intel Xeon).", "r²SCAN ΔSCF core-level binding energy from a ground state and a spin-polarised core-hole run (40 atoms, 8 k-points): 12 s on 16 vCPUs (AMD EPYC).", "Together these used 73 vCPU-minutes."]}}